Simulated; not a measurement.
{"formula": "CsLiZn2Cl6", "space_group": "C2/c", "property": "orbital make-up of the electronic states", "method": {"name": "r²SCAN+rVV10, with Löwdin's projections of the states", "program": "our DFT code", "known_error": "In our tests on 61 crystals, our DFT code and VASP agreed within 0.05 eV on a centre and 1 point on a share nine times in ten, but another choice of orbitals often changes a share by 10 to 60% of itself, and typically moves a centre by 0.1 eV, or by 0.3 for an early metal's d and 0.7 for a metal's p."}, "notes": ["Our DFT code projects the states on free atoms' orbitals, made orthogonal by Löwdin's method, and our own script averages over energy, so counts and shares are approximate.", "A shell's centre is the mean energy of the middle 80% of its filled states, over all its element's atoms, and its marks are the means around their 10% and 90% points. Its count includes its share of the bonds, so a formally empty shell has one too.", "In our tests against measurement (in arXiv:1505.05245 and arXiv:2007.11150), r²SCAN put the d states of Zn and Cd 1.6 to 3.2 eV too high.", "Energies are from the valence-band top, and states are counted down to −17 eV. A shell may have gaps between its marks, so its centre is a mean and needn't be a level. Weight in a distant band can pull a mark far out, and the centre too.", "The shares of the highest filled and the lowest empty state are means over any states that are degenerate with them. Those within 0.3 eV can differ, since a flatter band nearby can outweigh that state.", "The empty d shell of Cs isn't projected on, so the other atoms' shares take in part of that weight.", "These states are calculated without spin–orbit coupling, which would split Cs 5p.", "The remaining notes are on the crystal's structure and ground state.", "The gap of a halide in r²SCAN+rVV10 is typically 25 to 35% too narrow, by our tests."], "caution": "Some of these results are doubtful; see the notes after them.", "values": {"filled_shells": {"Cs 5p": {"electrons_per_atom": 6.0, "centre_eV": -6.21, "lower_mark_eV": -6.4, "upper_mark_eV": -5.8}, "Zn 3d": {"electrons_per_atom": 10.0, "centre_eV": -5.11, "lower_mark_eV": -5.4, "upper_mark_eV": -3.8}, "Cl 3p": {"electrons_per_atom": 5.7, "centre_eV": -1.5, "lower_mark_eV": -3.8, "upper_mark_eV": -0.4}}, "shares_within_0.3_eV_of_the_valence_band_top_percent": {"Cl 3p": 96, "Zn 3d": 3, "the rest": 1}, "shares_within_0.3_eV_of_the_conduction_band_bottom_percent": {"Cl 3p": 13, "the rest": 86}, "shares_of_the_highest_filled_state_percent": {"Cl 3p": 96, "Zn 3d": 4, "the rest": 1}, "shares_of_the_lowest_empty_state_percent": {"Cl 3p": 11, "the rest": 89}}, "structure": {"cell": {"a": 13.348, "b": 12.677, "c": 6.439, "beta": 104.36}, "sites": [["Cs", "4e", 0, 0.1228, 0.25], ["Li", "4e", 0, 0.7264, 0.25], ["Zn", "8f", 0.2161, 0.4272, 0.2435], ["Cl", "8f", 0.0665, 0.364, 0.0567], ["Cl", "8f", 0.1293, 0.1317, 0.7934], ["Cl", "8f", 0.222, 0.4033, 0.604]], "relaxed_in": "r²SCAN+rVV10", "starting_structure": "a calculated one from the Alexandria database"}, "ground_state": {"method": "r²SCAN+rVV10", "program": "our DFT code", "energy_above_hull_meV_per_atom": 64, "magnetic_order": "none"}, "notes_on_the_results": {"notes": ["The highest energy at which Cs 5p holds most of the states is −6.08 eV, and the next band begins 0.65 eV above that.", "The rest of the states lies in shells that aren't named, such as most elements' outer s, or in no orbital, as between the atoms. At the conduction-band bottom it is so large that the named shells are a poor description. Most metals' empty p shells aren't projected on, so their neighbours' counts and shares take in part of that weight.", "The remaining notes are on the crystal's structure and ground state.", "The crystal's relaxation moved far from the starting structure."]}, "run_times": {"this_property": ["Our DFT code, r²SCAN+rVV10 single point with density of states (20 atoms, 36 k-points, 324-point k-mesh for the density of states): 54 s on 16 vCPUs (Intel Xeon)."]}}